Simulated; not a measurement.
{"formula": "Fe2Pt3", "space_group": "Fdd2", "property": "relaxed structure and formation energy", "method": {"name": "r²SCAN", "program": "our DFT code", "known_error": "On magnetic metals in our tests, it missed measured formation enthalpies by 0.08 eV per atom and volumes by 2% on average. Its competing phases and elements may have used one too. Put on one zero, their energies agreed within 0.13 meV per atom in nine of ten, but about one magnetic run in fifty ended in another state."}, "notes": ["A learned potential took the relaxation's first steps, and DFT finished it. No distortion of lower symmetry was looked for, except any that an order of spins or orbitals brings, so the crystal may be unstable against one.", "The values with spin–orbit coupling rest on a further run, with no atom moved and the spins started along c. All the others leave it out. In our tests on six compounds, our DFT code and VASP differed by 0.01 eV per atom on average in the coupling's effect on the formation energy.", "The hull is built from a list of measured and predicted phases of these elements, in the same method. Most of those were relaxed by a learned potential and then loosely by DFT, which in a few left the potential's cell as it was.", "In our tests the cohesive energies of 22 transition metals missed by 0.4 eV per atom on average, and a compound carries its elements' errors in proportion.", "The states at the Fermi level are averaged over about 0.1 eV.", "A label such as Pt1 counts that element's sites, in the structure's order.", "The formation energy is relative to ferromagnetic bcc Fe and fcc Pt.", "Our list of phases has no other structure of this formula, so none was compared.", "r²SCAN puts the magnetic metals Cr, Fe and Co too low in energy beside many of their compounds, so one that has been made can seem unstable, most of all where that element is among its competing phases. In our tests, the formation energies of CoSb, Co₂P, Zr₂Co, HfCo₂, FeGe, FeSi and Cr₃Si lay about 0.1 to 0.2 eV per atom above measured ones, but those of Pt's alloys with Cr or Fe (CrPt₃, FePt, FePt₃ and Fe₃Pt) lay about as far below.", "r²SCAN can give a metal moments that are too large, or that the real one lacks, and can choose the wrong order."], "structure": {"cell": {"a": 9.347, "b": 13.047, "c": 4.744}, "sites": [["Fe", "16b", 0.0283, 0.2012, 0], ["Pt", "8a", 0, 0, 0.0366], ["Pt", "16b", 0.0456, 0.1046, 0.5271]], "relaxed_in": "r²SCAN", "before_relaxation": {"source": "a calculated one from the Alexandria database", "space_group": "Fdd2", "cell": {"a": 9.378, "b": 13.121, "c": 4.772}, "sites": [["Fe", "16b", 0.0274, 0.2014, 0], ["Pt", "8a", 0, 0, 0.0346], ["Pt", "16b", 0.0433, 0.1045, 0.5251]]}}, "values": {"formation_energy_eV_per_atom": -0.238, "energy_above_hull_meV_per_atom": 86, "cohesive_energy_eV_per_atom": 5.51, "band_gap_eV": 0.0, "states_at_fermi_level_per_eV_per_atom": 0.65, "unenhanced_sommerfeld_coefficient_mJ_per_K2_per_mol_of_atoms": 1.53, "density_g_per_cm3": 16.0, "volume_Å3_per_atom": 14.46, "magnetic_order": "ferromagnetic", "kind_of_order_is_decided_in_this_method": true, "net_moment_μB_per_formula_unit": 7.72, "formation_energy_with_spin_orbit_eV_per_atom": -0.22, "band_gap_with_spin_orbit_eV": 0.0, "states_at_fermi_level_with_spin_orbit_per_eV_per_atom": 0.66, "dimensions_of_bonding": 3, "is_polar": true, "nearest_neighbours_Å": {"Fe–Pt": 2.56}, "neighbours": {"Fe": "9 Pt at 2.56 to 2.86 Å and 2 Fe at 2.74 Å", "Pt1": "6 Fe (2 at 2.56, 2 at 2.64 and 2 at 2.86 Å) and 6 Pt (2 at 2.73, 2 at 2.81 and 2 at 2.92 Å) [anticuboctahedron]", "Pt2": "6 Fe at 2.58 to 2.81 Å and 6 Pt at 2.67 to 2.92 Å"}, "lowest_mixture_of_other_formulas": [{"formula": "FePt", "space_group": "P4/mmm", "share_of_atoms": 0.6, "formation_energy_eV_per_atom": -0.341, "structure_is_from": "the Materials Project"}, {"formula": "FePt3", "space_group": "Pm-3m", "share_of_atoms": 0.4, "formation_energy_eV_per_atom": -0.297, "structure_is_from": "the Materials Project"}], "energy_above_that_mixture_meV_per_atom": 86}, "run_times": {"relaxation_and_ground_state": ["The learned potential PET-OMat, first guess at the structure, which DFT may not use (10 atoms): 13 s on 4 vCPUs (Intel Xeon).", "Our DFT code, r²SCAN single point, 14 runs: from 18 s (10 atoms, 75 k-points, spin-polarised) to 5.4 min (20 atoms, 192 k-points, spin-polarised, light settings) on 4 vCPUs, summing to 29 min.", "Our DFT code, r²SCAN single point (20 atoms, 320 k-points, spin-polarised): 86 s on 16 vCPUs (Intel Xeon).", "Our DFT code, r²SCAN relaxation (10 atoms, 256 k-points, spin-polarised, 5 steps): 82 s on 4 vCPUs (Intel Xeon 6975P-C).", "Our DFT code, r²SCAN relaxation, 2 runs (spin-polarised, 6 steps): 5 s (10 atoms, 256 k-points) and 6 s (20 atoms, 144 k-points) on one H100 GPU.", "Our DFT code, r²SCAN single point (10 atoms, 324 k-points, spin-polarised, light settings): 3.6 min on 4 vCPUs (Intel Xeon Platinum 8259CL).", "Our DFT code, r²SCAN single point with band energies (10 atoms, 648 k-points, bands at 258 k-points, spin-polarised): 39 s on 16 vCPUs (AMD EPYC).", "Our DFT code, r²SCAN single point with density of states (10 atoms, 162 k-points, 1,296-point k-mesh for the density of states, spin-polarised): 66 s on 4 vCPUs (AMD EPYC 9R45).", "Our DFT code, r²SCAN+SOC single point with density of states (10 atoms, 162 k-points, 1,296-point k-mesh for the density of states): 25 s on one H100 GPU.", "Together these used 2.9 vCPU-hours and 36 s of an H100."]}}